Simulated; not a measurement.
{"formula": "B4C", "space_group": "Cm", "property": "band gap", "method": {"name": "HSE06, without phonons or spin–orbit coupling, but for the values that name the coupling", "program": "dft", "known_error": "In our tests on 150 semiconductors to which it gave 1 to 4 eV, HSE06 missed the measured gap by 0.3 eV on average, and was up to about 1 eV too narrow in ionic ones."}, "notes": ["Coordinates of k are in the reciprocal axes of the conventional cell."], "structure": {"cell": {"a": 8.753, "b": 5.594, "c": 5.045, "beta": 118.8}, "sites": [["B", "2a", 0, 0, 0], ["B", "2a", 0.1852, 0, 0.6568], ["B", "2a", 0.3834, 0, 0.6312], ["B", "2a", 0.6939, 0, 0.8083], ["B", "4b", 0.0249, 0.1625, 0.324], ["B", "4b", 0.1327, 0.2568, 0.1185], ["B", "4b", 0.2509, 0.2543, 0.5141], ["B", "4b", 0.3566, 0.161, 0.304], ["C", "2a", 0.1965, 0, 0.9944], ["C", "2a", 0.5729, 0, 0.9232], ["C", "2a", 0.8177, 0, 0.701]], "relaxed_in": "r²SCAN", "starting_structure": "a calculated one from the Alexandria database"}, "values": {"band_gap_eV": 3.8, "gap_type": "indirect", "valence_top_at": "zone-boundary point k = (1, 0, 0)", "conduction_bottom_at": "zone-boundary point k = (0, 0, 0.5)", "least_direct_gap_eV": 4.15, "least_direct_gap_at": "zone-boundary point k = (1, 0, 0)", "band_gap_with_spin_orbit_eV": 3.8}, "measured": ["Measured on B4C (rhombohedral, R-3m): band gap 2.1 eV (298 K, listed as direct).", "Measured on B4C (R-3m): band gap 2.09 eV (optical measurements).", "Measured on B4C (R-3m): band gap 2.09 eV (boron carbide, exact stoichiometry not stated; later revised value)."], "ground_state": {"method": "r²SCAN", "program": "dft", "energy_above_hull_meV_per_atom": 0, "band_gap_eV": 3.22, "magnetic_order": "none"}, "notes_on_the_results": {"notes": ["Spin–orbit coupling doesn't change the gap in r²SCAN on this structure, and so is taken not to change HSE06's."]}, "run_times": {"this_property": ["HSE06 single point with band energies (15 atoms, 60 k-points, bands at 4 k-points): 17 s on 16 vCPUs (AMD EPYC).", "r²SCAN+SOC single point with band energies (15 atoms, 80 k-points, with a search for the band edges): 80 s on 16 vCPUs (AMD EPYC).", "Together these used 26 vCPU-minutes.", "Of these, the runs added for a study of the band edges with spin–orbit coupling used 21 vCPU-minutes."]}}